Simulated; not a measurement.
{"formula": "C14H16N2OS", "space_group": "P2_1", "property": "spin–orbit splittings at the band edges", "method": {"name": "r²SCAN with spin–orbit coupling", "program": "dft", "known_error": "In our tests on 11 semiconductors with no atom heavier than tellurium, r²SCAN's split-off energies were typically 5% under the measured ones (in Carrier and Wei, arXiv:cond-mat/0403409), while its gaps are usually too narrow, and its spin splittings have had only one test against measurement (Sakano et al., arXiv:1205.3005)."}, "notes": ["The bands, and so the gap, were made self-consistent with spin–orbit coupling, with no atom moved.", "Coordinates of k are in the reciprocal axes of the conventional cell.", "The remaining notes are on the crystal's structure and ground state.", "In a crystal of molecules, the gap in r²SCAN+rVV10 was typically 35 to 45% narrower than by G₀W₀ in our tests."], "structure": {"cell": {"a": 8.761, "b": 7.547, "c": 10.435, "beta": 110.31}, "sites": [["C", "2a", 0.0019, 0, 0.2086], ["C", "2a", 0.0313, 0.6713, 0.8416], ["C", "2a", 0.0271, 0.452, 0.6732], ["C", "2a", 0.0936, 0.7963, 0.7745], ["C", "2a", 0.0908, 0.5754, 0.6063], ["C", "2a", 0.1319, 0.9792, 0.8344], ["C", "2a", 0.1235, 0.7474, 0.6568], ["C", "2a", 0.2651, 0.5923, 0.2099], ["C", "2a", 0.281, 0.9813, 0.9636], ["C", "2a", 0.3317, 0.1641, 0.0254], ["C", "2a", 0.3225, 0.1848, 0.5834], ["C", "2a", 0.3716, 0.2371, 0.4782], ["C", "2a", 0.4148, 0.6437, 0.3149], ["C", "2a", 0.4731, 0.15, 0.1603], ["H", "2a", -0.0079, 0.2085, 0.0668], ["H", "2a", -0.0021, 0.3188, 0.6334], ["H", "2a", 0.0501, 0.904, 0.1554], ["H", "2a", 0.1147, 0.538, 0.5145], ["H", "2a", 0.147, 0.0723, 0.7593], ["H", "2a", 0.174, 0.8438, 0.6054], ["H", "2a", 0.197, 0.1831, 0.5776], ["H", "2a", 0.2283, 0.2294, 0.0415], ["H", "2a", 0.2675, 0.5664, 0.1078], ["H", "2a", 0.2577, 0.8939, 0.0388], ["H", "2a", 0.2968, 0.2823, 0.3779], ["H", "2a", 0.3651, 0.2459, 0.9524], ["H", "2a", 0.3809, 0.9214, 0.9387], ["H", "2a", 0.4406, 0.0658, 0.2323], ["H", "2a", 0.4199, 0.5907, 0.8539], ["H", "2a", 0.5095, 0.2794, 0.2082], ["O", "2a", 0.0011, 0.5414, 0.125], ["N", "2a", 0.135, 0.578, 0.2394], ["N", "2a", 0.4423, 0.1327, 0.6998], ["S", "2a", 0.4218, 0.7222, 0.4733]], "relaxed_in": "r²SCAN+rVV10", "starting_structure": "a measured one from the Crystallography Open Database"}, "values": {"r²SCAN_gap_without_the_coupling_eV": 2.89, "r²SCAN_gap_with_the_coupling_eV": 2.89, "valence_top_at": "zone-boundary point k = (0.5, 0, 0)", "conduction_bottom_at": "Γ", "valence_spin_splitting_meV": 0, "valence_spin_splitting_coefficient_α_eV_Å": "under 0.05", "conduction_spin_splitting_meV": 0, "conduction_spin_splitting_coefficient_α_eV_Å": "under 0.05"}, "ground_state": {"method": "r²SCAN+rVV10", "program": "dft", "energy_above_hull_meV_per_atom": 235, "magnetic_order": "none"}, "notes_on_the_results": {"notes": ["Without the coupling, neither edge is a threefold level that lies clear of the other bands, so no split-off energy is given.", "Spins at the valence edge: the band's two branches lie within 1 meV of each other. Near the zone-boundary point k = (0.5, 0, 0) they have no splitting that is linear in k, or one with a coefficient under 0.05 eV Å.", "Spins at the conduction edge: the band's two branches lie within 1 meV of each other. Near Γ they have no splitting that is linear in k, or one with a coefficient under 0.05 eV Å.", "The remaining notes are on the crystal's structure and ground state.", "Its volume ends 8% smaller than in the measured structure from which it began. The calculation leaves out thermal and zero-point expansion."]}, "run_times": {"this_property": ["r²SCAN single point, 2 runs (68 atoms): 16 s (18 k-points) and 82 s (72 k-points) on 16 vCPUs (Intel Xeon).", "r²SCAN single point with band energies, 2 runs (68 atoms, 18 k-points): 18 s (bands at 23 k-points) and 39 s (bands at 68 k-points) on 16 vCPUs.", "r²SCAN+SOC single point with band energies (68 atoms, 18 k-points, with a search for the band edges over many further k-points): 2.7 min on 16 vCPUs (Intel Xeon).", "Together these used 85 vCPU-minutes."]}}